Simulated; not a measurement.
{"formula": "CaAl2As2O7", "space_group": "R32", "property": "effective masses", "method": {"name": "r²SCAN without spin–orbit coupling or phonons, as the bare bands' conductivity masses, averaged over each edge's carriers at 300 K", "program": "The DFT code and BoltzTraP2 26.3.1", "known_error": "We have no test on bands as narrow as its holes', whose masses depend strongly on the functional, and whose real carriers often hop as small polarons, while in our tests the electrons' masses of 12 semiconductors were 8% off HSE06's."}, "notes": ["A carrier's mass is the harmonic mean over directions.", "The distance to the next band is the least at one k-point, among the states within 0.1 eV of the edge.", "Coordinates of k are in the reciprocal axes of the conventional cell.", "The remaining notes are on the crystal's structure and ground state.", "The gap in r²SCAN is typically 20 to 30% too narrow, by our tests."], "values": {"electron_mass_mₑ": 1.4, "electron_masses_by_direction_mₑ": {"in the ab plane": 0.92, "along c": 34}, "electron_density_of_states_mass_mₑ": 4.7, "effective_density_of_conduction_states_at_300_K_per_cm3": 2.5e+20, "conduction_bottom_at": "near k = (0.34, 0.34, 0)", "distance_to_the_next_conduction_band_eV": 0.87, "hole_mass_mₑ": 8.9, "hole_masses_by_direction_mₑ": {"in the ab plane": 23, "along c": 4.0}, "hole_density_of_states_mass_mₑ": 16, "effective_density_of_valence_states_at_300_K_per_cm3": 1.6e+21, "valence_top_at": "Γ", "distance_to_the_next_valence_band_eV": 0.0}, "structure": {"cell": {"a": 5.112, "c": 22.973}, "sites": [["Ca", "3a", 0, 0, 0], ["Al", "6c", 0, 0, 0.4262], ["As", "6c", 0, 0, 0.2293], ["O", "3b", 0, 0, 0.5], ["O", "18f", 0.0134, 0.3859, 0.9352]], "relaxed_in": "r²SCAN", "starting_structure": "a calculated one from the Open Quantum Materials Database"}, "ground_state": {"method": "r²SCAN", "program": "dft", "energy_above_hull_meV_per_atom": 18, "magnetic_order": "none"}, "run_times": {"this_property": ["r²SCAN single point with band energies, 2 runs (12 atoms, 49 k-points): 7 s (bands at 1 k-point) and 12 s (bands at 40 k-points) on 4 vCPUs (AMD EPYC).", "r²SCAN single point with band energies, 4 runs (12 atoms, 49 k-points): from 15 s (bands at 224 k-points) to 19 s (bands at 320 k-points) on 16 vCPUs (AMD EPYC), summing to 66 s.", "BoltzTraP2, band interpolation and Boltzmann transport (12 atoms, 3 bands, 482 irreducible k-points): 5 s on 4 vCPUs (Intel Xeon).", "Together these used 19 vCPU-minutes."]}}